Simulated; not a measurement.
{"formula": "OsOBrCl", "space_group": "Imm2", "property": "refractive index and optical absorption", "method": {"name": "r²SCAN+rVV10 by independent particles, moved to HSE06's gap, without excitons, local fields, phonons or spin–orbit coupling", "program": "dft", "known_error": "We have no test on magnets, and in our tests on 54 other crystals with direct gaps over 1.2 eV, it missed the refractive index measured below the gap by 3% on average."}, "notes": ["Spin–orbit coupling, which is left out, may change the gap and this spectrum.", "The onsets share the error of HSE06's gap. In our one test on a magnet of a 4d or 5d metal HSE06's gap was about 2 eV wider than the measured one, and in 44 magnetic insulators of 3d metals it missed by 0.7 eV on average.", "The remaining notes are on the crystal's structure and ground state.", "Without a U, the gap in r²SCAN+rVV10 of a compound with moments on an open d shell can be several times too narrow.", "The magnetic orders were compared without spin–orbit coupling, which is strong on Os, and can change which is lowest.", "r²SCAN+rVV10 can choose the wrong magnetic order, or give one to a crystal that really has none."], "caution": "Some of these results are doubtful; see the notes after them.", "structure": {"cell": {"a": 3.679, "b": 3.699, "c": 11.446}, "sites": [["Os", "2a", 0, 0, 0], ["O", "2b", 0, 0.5, 0.0011], ["Br", "2b", 0, 0.5, 0.3513], ["Cl", "2b", 0, 0.5, 0.6374]], "relaxed_in": "r²SCAN+rVV10", "starting_structure": "a calculated one from the Open Quantum Materials Database"}, "values": {"refractive_index_at_long_wavelengths": 3.46, "electronic_permittivity": 14.3, "refractive_index_at_589_nm": 3.69, "refractive_index_at_589_nm_by_polarisation": {"along a": 2.57, "along b": 6.17, "along c": 2.33}, "birefringence_at_long_wavelengths": 3.394, "birefringence_at_589_nm": 3.836, "abbe_number": null, "onset_of_direct_absorption_at_1_per_μm_eV": 1.88, "onset_above_band_gap_eV": 0.06, "onset_of_direct_absorption_at_10_per_μm_eV": 1.92, "direct_absorption_at_589_nm_per_μm": 96, "efficiency_of_an_ideal_solar_cell_0.5_μm_thick_by_direct_absorption_percent": 24.5}, "ground_state": {"method": "r²SCAN+rVV10", "program": "dft", "energy_above_hull_meV_per_atom": 2, "magnetic_order": "antiferromagnetic"}, "notes_on_the_results": {"notes": ["Every transition is moved up by 1.21 eV, which makes the least direct gap 1.87 eV, as in HSE06. The band gap in HSE06 is 1.83 eV, and without phonons nothing is absorbed between the two.", "The transition across r²SCAN+rVV10's least direct gap is weak: its Kane energy 2|p|²/m is 0.07 eV, as a mean over polarisations (0.00 along a, 0.18 along b and 0.03 along c). The first transition at that point whose mean Kane energy is 1 eV or more lies 0.10 eV higher. But absorption is strong just above that gap, so the transition across the least direct gap doesn't describe the edge.", "The polarisations' onsets lie close together: their spread, from where one reaches 1 per μm to where all do, is 0.07 eV.", "Up to 9 eV, the mean ε₂, smoothed by 0.1 eV, has peaks of 81 at 2.0 eV, 7.2 at 6.3 eV and 4.9 at 8.7 eV.", "Light of 589 nm lies above the direct gap, so the index there is the real part of a complex one, which we haven't tested and which can change fast with the wavelength. The mean index doesn't rise from 656 nm to 486, where it is 6.75 and 2.19, so it has no Abbe number.", "The mean indices, the absorption, its onsets and the efficiency are from n and k averaged over the three principal polarisations, whose permittivities are the eigenvalues of the complex tensor. The electronic permittivity is the mean of those eigenvalues in the static limit, and so needn't be the mean index squared. At 589 nm the three polarisations have indices of 2.33, 2.57 and 6.17, and coefficients 4πk/λ of 0.59, 1.5 and 286 per μm. Where the polarisations differ much, a real film or powder can be far from their mean, depending on its grains' size and orientation. Strong transitions at lower photon energies push at least one polarisation's ε₁ near or below zero there. Local fields and those transitions' lifetimes would move and weaken that resonance, so the values at this wavelength are only rough.", "Sunlight (AM1.5G) offers 18.9 mA/cm² above the band gap of 1.83 eV, of which a film 500 nm thick on a mirror, with no reflection at its front, absorbs 17.4. With only the radiative loss of a perfect absorber with that gap, a film's efficiency would be 24.5%. That is as uncertain as the absorption near the edge.", "Part of the solar current comes from photon energies at which a polarisation has a negative ε₁, and a flat face would reflect over 90% of its light. Leaving those k out would lower the efficiency from 24.5 to 20.6%.", "The shift exceeds the gap that it corrects, so the strength of the absorption near the edge is uncertain. Where that absorption is strong, the index is uncertain too, even at long wavelengths. In a magnet one shift for all transitions is crude, and those within an ion's own shell, which colour many such crystals, are missing. Local fields would lower the index and the absorption most for light polarised perpendicular to its layers. In our tests on four layered semiconductors, that index less the one within the layers was 0.2 to 0.6 too high, so a large birefringence may be half the real one, and a small one many times too small or of the wrong sign. If p, d or f levels of Os form a band edge, spin–orbit coupling mixes them, which can brighten a weak or forbidden transition, though not one that parity forbids.", "The remaining notes are on the crystal's structure and ground state.", "By the formula's charges, its Os has four 5d electrons, and in an octahedron spin–orbit coupling usually leaves such an ion with no moment (J = 0). So the real crystal may well have no moments on Os, and no order of them. In our tests K₂OsBr₆ and Ba₂YIrO₆ kept their moments even with the coupling, though both are really non-magnetic (Warzanowski et al., doi:10.1103/PhysRevB.108.125120, 2023; and Hammerath et al., arXiv:1707.06027, 2017)."]}, "run_times": {"this_property": ["HSE06 single point with band energies (8 atoms, 48 k-points, bands at 6 k-points, spin-polarised): 20 s on 16 vCPUs (AMD EPYC).", "r²SCAN+rVV10 single point with independent-particle optics (8 atoms, 1,600 k-points, 800-point k-mesh for the optics, 77 bands, k·p interpolation between the k-points, spin-polarised): 2.9 min on 16 vCPUs (Intel Xeon).", "r²SCAN+rVV10 single point with independent-particle optics (8 atoms, 1,600 k-points, 1 k-point for the optics, 22 empty bands, spin-polarised): 93 s on 16 vCPUs (AMD EPYC).", "Together these used 76 vCPU-minutes."]}}